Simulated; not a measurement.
{"formula": "Ca4GeN4", "space_group": "P2_1/c", "property": "point defect", "of": {"defect": "Li on Ca's site", "site": ["Ca", "4e", 0.4222, 0.2443, 0.4557]}, "method": {"name": "DD-RSH-CAM supercell at one k-point, with the atoms held where r²SCAN left them after a search in PBEsol, and corrected for its size", "program": "VASP 6.6.1, with our DFT code for the band gap and the permittivities, and pydefect 0.10.1 for the correction", "known_error": "Four deep acceptors' levels were 0.4 to 1.2 eV deeper than measured."}, "notes": ["Each charge's spin was chosen at a k-point that splits degenerate levels, and in PBEsol unless another came close there, so a higher one may be the true one. Only the nearest neighbours are listed, so longer bonds may be left out.", "The remaining notes are on the crystal's structure and ground state.", "The gap in r²SCAN is typically 20 to 30% too narrow, by our tests."], "caution": "Some of these results are doubtful; see the notes after them.", "structure": {"cell": {"a": 9.232, "b": 6.027, "c": 11.107, "beta": 116.35}, "sites": [["Ca", "4e", 0.0476, 0.0766, 0.3793], ["Ca", "4e", 0.155, 0.0837, 0.1547], ["Ca", "4e", 0.3533, 0.656, 0.2303], ["Ca", "4e", 0.4222, 0.2443, 0.4557], ["Ge", "4e", 0.2304, 0.6405, 0.4473], ["N", "4e", 0.0884, 0.7466, 0.5144], ["N", "4e", 0.1643, 0.0846, 0.8135], ["N", "4e", 0.3024, 0.612, 0.8839], ["N", "4e", 0.4036, 0.5188, 0.6096]], "relaxed_in": "r²SCAN", "starting_structure": "a measured one from the Crystallography Open Database"}, "values": {"host_band_gap_eV": 2.9, "stable_charges": [3, -1], "further_charges_may_be_stable": true, "transition_levels": [{"charges": "+3/-1", "above_valence_band_eV": 1.19, "below_conduction_band_eV": 1.71}]}, "ground_state": {"method": "r²SCAN", "program": "our DFT code", "energy_above_hull_meV_per_atom": 0, "magnetic_order": "none"}, "notes_on_the_results": {"notes": ["Charges from +3 to −1 were calculated, in a supercell of 72 atoms whose images lie 11.0 Å apart. There, at one mean-value k-point, away from Γ, VASP relaxed 22 defect structures with PBEsol, and then, with r²SCAN, the best at each charge that the defect held. A relaxation stops, often at its first step in the second functional, once it is predicted to gain under 4 meV more in the first or 8 meV in the second, and that gain is counted. One that runs out of steps may have up to 50 meV left. The size correction (after Kumagai and Oba) uses a static permittivity of 13.9 to 17.0 by axis. Of three sites it is on the one that is lowest at a charge of −1, by 0.04 and 0.11 eV in PBEsol. Its other charges were started only there, and on another site its levels may differ. Of the four sites that Ca has, only three were calculated.", "VASP then ran DD-RSH-CAM on six of the defect's structures and on the perfect cell, with the atoms held. Those are the states that were stable in r²SCAN or might become so, and the hybrid hasn't tested any other charge. The valence-band top is the perfect cell's highest level, moved by r²SCAN's step from its k-point to the true top, and the gap of 2.9 eV is DD-RSH-CAM's by our DFT code. DD-RSH-CAM's share of exact exchange falls from 100% at short range to 18% at long range, which is the inverse of the crystal's electronic permittivity, and is half way between at 0.4 Å.", "As the Fermi level rises through the gap, the defect's charge goes from +3 to −1. (+3/−1) lies 1.19 eV above the valence-band top and 1.71 eV below the conduction-band bottom. It takes more than one electron at once (negative U), and there the charge +2 lies 0.06 eV higher, +1 lies 0.44 eV higher and 0 lies 0.01 eV higher.", "Counting from the valence-band top, the study from r²SCAN's energies, in HSE06's gap of 2.5 eV, has (+3/0) at 0.65 eV; (0/−1) at 0.68 eV. That puts (+3/0) 1.81 eV and (0/−1) 1.78 eV below HSE06's conduction-band bottom. That study's energy at a charge of 0 isn't plain r²SCAN's, whose self-interaction tends to spread a carrier. The trapped hole's energy is taken from its orbital, as calculated in the same structure without that carrier.", "At a charge of −1, it has 5 N at 2.32 to 2.65 Å and 1 Ge at 2.77 Å, where Ca had 5 N at 2.38 to 2.50 Å and 1 Ge at 2.95 Å. At a charge of +3, with two unpaired electrons and 84% of the atoms' spin on two N, it has 5 N at 1.95 to 2.63 Å, where Ca had 5 N at 2.38 to 2.50 Å, and lies 0.6 Å off the site, and one N atom has moved 2.0 Å off its site, and two N have formed a bond of 1.29 Å.", "At a charge of +1, DD-RSH-CAM leaves a force of 2.1 eV/Å, net of any in the perfect cell, on an atom of a localised state that misses being stable by 0.44 eV, so that state might gain up to some tenths of an eV by relaxing. With self-interaction taken out, the study in r²SCAN traps a hole 0.68 eV from the valence-band top, at a charge of 0. Methods can differ by half an eV or more on such a carrier, even on one structure."]}, "run_times": {"this_property": ["Our DFT code, r²SCAN DFPT permittivity and Born charges with their ground state (36 atoms, 36 k-points, further k-points of its own for the field's response): 7 s on one H100 GPU.", "Our DFT code, RPA@r²SCAN dielectric matrix at one q-point with its ground state (36 atoms, 2 k-points, 2,310 empty bands, 100 eV screening cutoff): 67 s on 16 vCPUs (AMD EPYC).", "Our DFT code, DD-RSH-CAM single point (36 atoms, 16 k-points): 2.8 min on 32 vCPUs (Intel Xeon).", "Our DFT code, r²SCAN single point (36 atoms, 16 k-points): 25 s on 4 vCPUs (Intel Xeon 6975P-C).", "Our DFT code, HSE06 single point (36 atoms, 16 k-points): 2.5 min on 32 vCPUs (Intel Xeon).", "Our DFT code, r²SCAN single point with band energies (36 atoms, 50 k-points, bands at 4 k-points): 47 s on 4 vCPUs (Intel Xeon 6975P-C).", "Our DFT code, r²SCAN DFPT Γ-point phonons, permittivity and Born charges with their ground state (36 atoms, 36 k-points, further k-points of its own for the field's response): 10 s on one H100 GPU.", "pydefect, finite-size charge corrections, 36 runs: 2 to 4 s each on 4 vCPUs, summing to 94 s.", "Its runs, timed or not, include those on the perfect crystal, and the semilocal search for the defect's structures."]}}